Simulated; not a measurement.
{"formula": "Si", "space_group": "Fd-3m", "property": "point defect", "of": {"defect": "Al on Si's site"}, "method": {"name": "r²SCAN supercell at one k-point, searched from several starting structures in PBEsol, corrected for its size, and set against HSE06's band edges, with the energies of the states that are stable or nearly so from a larger supercell of 128 atoms", "program": "VASP 6.6.1, with our DFT code for the band edges and the permittivity, and pydefect 0.10.1 for the correction", "known_error": "Twenty-four acceptors' levels were 0.26 eV from measured ones on average, and mostly too deep; formation energies were 0.5 eV off for Schottky and Frenkel pairs, nearly all in halides, and a like calculation of neutral oxygen vacancies was 0.8 eV off; those tests had no larger supercell, with which 21 acceptors' error fell from 0.22 to 0.16 eV."}, "notes": ["Charges from +1 to −1 were calculated, in a supercell of 54 atoms whose images lie 11.5 Å apart. There, at one mean-value k-point, away from Γ, VASP relaxed six defect structures with PBEsol, and then, with r²SCAN, the best at each charge that the defect held. A relaxation stops, often at its first step in the second functional, once it is predicted to gain under 4 meV more in the first or 8 meV in the second, and that gain is counted. One that runs out of steps may have up to 50 meV left. The size correction (after Kumagai and Oba) uses a static permittivity of 11.7."], "caution": "Some of these results are doubtful; see the notes after them.", "values": {"host_band_gap_eV": 1.15, "stable_charges": [0, -1], "transition_levels": [{"charges": "0/-1", "above_valence_band_eV": 0.14, "below_conduction_band_eV": 1.0, "kind": "probably a shallow acceptor"}], "formation_energy_with_fermi_level_at_valence_band_top_eV": {"0": 1.31, "-1": 1.45}, "formation_energy_with_fermi_level_in_mid_gap_eV": 0.88, "growth_for_these_energies": {"favours_the_defect": "most", "chemical_potentials_from_elements_at_0_K_eV": {"Al": 0.0, "Si": 0.0}, "in_equilibrium_with": ["elemental Al"]}, "unpaired_electrons": {"0": 1, "-1": 0}}, "measured": ["Measured on Si (Fd-3m): defect level above the valence band 0.072 eV (for Al, acceptor, shallow).", "Measured on Si (Fd-3m): defect level above the valence band 67 meV (single crystal, for Al, shallow acceptor).", "Measured on Si (Fd-3m): defect level above the valence band 0.068 eV (for Al, acceptor, substitutional).", "Measured on Si (Fd-3m): defect level above the valence band 68.5 meV (for Al, acceptor, ionization energy).", "Measured on Si (Fd-3m): defect level above the valence band 0.072 eV (for Al, acceptor).", "Measured on Si (Fd-3m): defect level above the valence band 0.069 eV (for Al, acceptor, optical ionization)."], "structure": {"origin_choice": 2, "cell": {"a": 5.444}, "sites": [["Si", "8a", 0.125, 0.125, 0.125]], "relaxed_in": "r²SCAN", "starting_structure": "a measured one from the Crystallography Open Database"}, "ground_state": {"method": "r²SCAN", "program": "our DFT code", "energy_above_hull_meV_per_atom": 0, "magnetic_order": "none"}, "notes_on_the_results": {"notes": ["Aligned by the mean electrostatic potential, HSE06's valence-band top lies 0.27 eV below r²SCAN's, and its conduction-band bottom 0.09 eV above r²SCAN's, whose gap is 0.79 eV with the supercell's settings. Unless it is said below, a deep level stays put while those edges move, so its depth changes by that edge's shift.", "With r²SCAN, VASP also relaxed the states that are stable or nearly so in a larger supercell, of 128 atoms whose images lie 15.4 Å apart, and corrected them likewise. That changed their energies by +0.01 eV at 0 and −0.03 eV at −1. The results include those changes, while the structures and any other state's energy are the first cell's. Counting from the valence-band top, the first cell alone gave (0/−1) at 0.19 eV.", "At a charge of 0 the hole has a wide orbital made of the band's own states, so that hole's energy is counted from the valence-band top, and moves with it from r²SCAN to HSE06.", "At a charge of −1, it has 4 Si at 2.40 Å, where Si had 4 Si at 2.36 Å. At a charge of 0, with one unpaired electron and 38% of the atoms' spin on five Si and one Al, it has 4 Si at 2.39 to 2.43 Å, where Si had 4 Si at 2.36 Å.", "The level (0/−1) is probably shallow, since nearly all of its depth is the correction for the cell's size. Only the nearest neighbours are listed, so longer bonds may be left out.", "The remaining notes are on the crystal's structure and ground state.", "At its size, the gap in r²SCAN is typically 20 to 40% too narrow, by our tests, and can be under half the real one."]}, "run_times": {"this_property": ["Our DFT code, r²SCAN single point (2 atoms, 6×6×6 k-mesh): 5 s on 4 vCPUs (Intel Xeon).", "Our DFT code, HSE06 single point with band energies (2 atoms, 7×7×7 k-mesh, bands at 3 k-points): 4 s on 16 vCPUs (Intel Xeon).", "Our DFT code, r²SCAN single point with band energies (2 atoms, 432 k-points, bands at 4 k-points): 5 s on 4 vCPUs (Intel Xeon).", "Our DFT code, r²SCAN DFPT Γ-point phonons, permittivity and Born charges with their ground state (2 atoms, 7×7×7 k-mesh, 12×12×12 k-mesh for the density and further k-points of its own for the field's response): 14 s on 4 vCPUs (Intel Xeon).", "pydefect, finite-size charge corrections, 6 runs: 2 to 4 s each on 4 vCPUs (AMD EPYC), summing to 18 s.", "Its runs, timed or not, include those on the perfect crystal, and any on an element, but not those behind its hull of competing phases."]}}